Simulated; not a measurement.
{"series": "decomposition of an adsorbed fragment, as the crystal changes (reaction: SiH₃* → SiH₂* + H*; face: (001)-2×1; cover of the other sites: H; site: the two atoms of one dimer; other atom's group: nothing)", "what_changes": "the crystal", "about": "These values are gathered from the members' own records, and the series may have further members that aren't given here. A pair of members is compared in the methods that have both. The methods disagree on it if two put it in opposite orders, each by more than any stated margin, and it's otherwise too close to tell if one is within that margin. Signs are counted likewise. A percentage is null where the mean size is within the margin. Agreement between methods doesn't show that they're right.", "quantities": [{"quantity": "the barrier from the lowest earlier minimum on the surface to the saddle, in eV", "methods_and_checks": [{"for": ["3C-SiC, at the two atoms of one dimer (Si–SiH₃ and bare Si)"], "about": "Plane-wave PAW DFT on slabs in the DFT code, with no zero-point terms. A learned potential proposed the structures, r²SCAN+rVV10 converged them, and any other method is a single point on those. This sort of step missed our check against measurements. Against a barrier that we estimated from the measured lifetime of SiH₃ on Si(001) and an assumed prefactor, with zero-point terms added and the lowest of our mechanisms, r²SCAN+rVV10 was 0.34 eV too low (36% of its size). On the same structures the error was 0.34 eV (37%) in HSE06-D3(BJ), 0.53 eV (56%) in rev-vdW-DF2, 0.40 eV (43%) in RPBE. RPBE has no dispersion term, so can put a state that dispersion binds, as it does a large adsorbed molecule, far too high. The methods' agreement is therefore also counted without it."}, {"for": ["diamond, at the two atoms of one dimer (C–SiH₃ and bare C)"], "about": "Plane-wave PAW DFT on slabs in the DFT code, with no zero-point terms. A learned potential proposed the structures, r²SCAN+rVV10 converged them, and any other method is a single point on those. This sort of step missed our check against measurements. Against a barrier that we estimated from the measured lifetime of SiH₃ on Si(001) and an assumed prefactor, with zero-point terms added and the lowest of our mechanisms, r²SCAN+rVV10 was 0.34 eV too low (36% of its size). On the same structures the error was 0.34 eV (37%) in HSE06-D3(BJ), 0.53 eV (56%) in rev-vdW-DF2, 0.40 eV (43%) in RPBE. RPBE has no dispersion term, so can put a state that dispersion binds, as it does a large adsorbed molecule, far too high. The methods' agreement is therefore also counted without it. A value “on a cluster” is a hybrid's on the slab, corrected to the named method on a cluster that is cut from it, and so isn't independent of that hybrid's."}], "members": [{"member": "3C-SiC, at the two atoms of one dimer (Si–SiH₃ and bare Si)", "r²SCAN+rVV10": 1.12, "HSE06-D3(BJ)": 1.13, "rev-vdW-DF2": 1.08, "RPBE": 1.08, "ωB97M-V": 1.3}, {"member": "diamond, at the two atoms of one dimer (C–SiH₃ and bare C)", "r²SCAN+rVV10": 0.95, "CCSD(T) on a cluster": 1.08, "HSE06-D3(BJ)": 0.97, "rev-vdW-DF2": 0.82, "RPBE": 0.86, "ωB97M-V": 1.08}], "agreement": {"margin": 0.03, "all methods but RPBE and CCSD(T) on a cluster": {"on_each_member's_sign": {"agree": 2, "disagree": 0}, "on_each_pair's_order": {"agree": 1, "disagree": 0}}, "all methods": {"on_each_member's_sign": {"agree": 2, "disagree": 0}, "on_each_pair's_order": {"agree": 1, "disagree": 0}}, "HSE06-D3(BJ) against r²SCAN+rVV10": {"on_each_member's_sign": {"agree": 2, "disagree": 0}, "on_each_pair's_order": {"agree": 1, "disagree": 0}, "mean_difference": 0.015, "mean_absolute_difference_as_percent_of_the_mean_size": 1.4, "mean_absolute_difference_in_changes_between_members_as_percent_of_their_mean_size": 5.9}, "rev-vdW-DF2 against r²SCAN+rVV10": {"on_each_member's_sign": {"agree": 2, "disagree": 0}, "on_each_pair's_order": {"agree": 1, "disagree": 0}, "mean_difference": -0.085, "mean_absolute_difference_as_percent_of_the_mean_size": 8.2, "mean_absolute_difference_in_changes_between_members_as_percent_of_their_mean_size": 52.9}, "ωB97M-V against r²SCAN+rVV10": {"on_each_member's_sign": {"agree": 2, "disagree": 0}, "on_each_pair's_order": {"agree": 1, "disagree": 0}, "mean_difference": 0.155, "mean_absolute_difference_as_percent_of_the_mean_size": 15.0, "mean_absolute_difference_in_changes_between_members_as_percent_of_their_mean_size": 29.4}, "RPBE against r²SCAN+rVV10": {"on_each_member's_sign": {"agree": 2, "disagree": 0}, "on_each_pair's_order": {"agree": 1, "disagree": 0}, "mean_difference": -0.065, "mean_absolute_difference_as_percent_of_the_mean_size": 6.3, "mean_absolute_difference_in_changes_between_members_as_percent_of_their_mean_size": 29.4}}}, {"quantity": "the largest rise on the whole way from the reactants to the products, any desorption included, in eV", "methods_and_checks": [{"for": ["3C-SiC, at the two atoms of one dimer (Si–SiH₃ and bare Si)"], "about": "Plane-wave PAW DFT on slabs in the DFT code, with no zero-point terms. A learned potential proposed the structures, r²SCAN+rVV10 converged them, and any other method is a single point on those. This sort of step missed our check against measurements. Against a barrier that we estimated from the measured lifetime of SiH₃ on Si(001) and an assumed prefactor, with zero-point terms added and the lowest of our mechanisms, r²SCAN+rVV10 was 0.34 eV too low (36% of its size). On the same structures the error was 0.34 eV (37%) in HSE06-D3(BJ), 0.53 eV (56%) in rev-vdW-DF2, 0.40 eV (43%) in RPBE. RPBE has no dispersion term, so can put a state that dispersion binds, as it does a large adsorbed molecule, far too high. The methods' agreement is therefore also counted without it."}, {"for": ["diamond, at the two atoms of one dimer (C–SiH₃ and bare C)"], "about": "Plane-wave PAW DFT on slabs in the DFT code, with no zero-point terms. A learned potential proposed the structures, r²SCAN+rVV10 converged them, and any other method is a single point on those. This sort of step missed our check against measurements. Against a barrier that we estimated from the measured lifetime of SiH₃ on Si(001) and an assumed prefactor, with zero-point terms added and the lowest of our mechanisms, r²SCAN+rVV10 was 0.34 eV too low (36% of its size). On the same structures the error was 0.34 eV (37%) in HSE06-D3(BJ), 0.53 eV (56%) in rev-vdW-DF2, 0.40 eV (43%) in RPBE. RPBE has no dispersion term, so can put a state that dispersion binds, as it does a large adsorbed molecule, far too high. The methods' agreement is therefore also counted without it. A value “on a cluster” is a hybrid's on the slab, corrected to the named method on a cluster that is cut from it, and so isn't independent of that hybrid's."}], "members": [{"member": "3C-SiC, at the two atoms of one dimer (Si–SiH₃ and bare Si)", "r²SCAN+rVV10": 1.12, "HSE06-D3(BJ)": 1.13, "rev-vdW-DF2": 1.08, "RPBE": 1.08, "ωB97M-V": 1.3}, {"member": "diamond, at the two atoms of one dimer (C–SiH₃ and bare C)", "r²SCAN+rVV10": 0.95, "CCSD(T) on a cluster": 1.08, "HSE06-D3(BJ)": 0.97, "rev-vdW-DF2": 0.82, "RPBE": 0.86, "ωB97M-V": 1.08}], "agreement": {"margin": 0.03, "all methods but RPBE and CCSD(T) on a cluster": {"on_each_member's_sign": {"agree": 2, "disagree": 0}, "on_each_pair's_order": {"agree": 1, "disagree": 0}}, "all methods": {"on_each_member's_sign": {"agree": 2, "disagree": 0}, "on_each_pair's_order": {"agree": 1, "disagree": 0}}, "HSE06-D3(BJ) against r²SCAN+rVV10": {"on_each_member's_sign": {"agree": 2, "disagree": 0}, "on_each_pair's_order": {"agree": 1, "disagree": 0}, "mean_difference": 0.015, "mean_absolute_difference_as_percent_of_the_mean_size": 1.4, "mean_absolute_difference_in_changes_between_members_as_percent_of_their_mean_size": 5.9}, "rev-vdW-DF2 against r²SCAN+rVV10": {"on_each_member's_sign": {"agree": 2, "disagree": 0}, "on_each_pair's_order": {"agree": 1, "disagree": 0}, "mean_difference": -0.085, "mean_absolute_difference_as_percent_of_the_mean_size": 8.2, "mean_absolute_difference_in_changes_between_members_as_percent_of_their_mean_size": 52.9}, "ωB97M-V against r²SCAN+rVV10": {"on_each_member's_sign": {"agree": 2, "disagree": 0}, "on_each_pair's_order": {"agree": 1, "disagree": 0}, "mean_difference": 0.155, "mean_absolute_difference_as_percent_of_the_mean_size": 15.0, "mean_absolute_difference_in_changes_between_members_as_percent_of_their_mean_size": 29.4}, "RPBE against r²SCAN+rVV10": {"on_each_member's_sign": {"agree": 2, "disagree": 0}, "on_each_pair's_order": {"agree": 1, "disagree": 0}, "mean_difference": -0.065, "mean_absolute_difference_as_percent_of_the_mean_size": 6.3, "mean_absolute_difference_in_changes_between_members_as_percent_of_their_mean_size": 29.4}}}, {"quantity": "the reaction energy, in eV", "methods_and_checks": [{"for": ["3C-SiC, at the two atoms of one dimer (Si–SiH₃ and bare Si)"], "about": "Plane-wave PAW DFT on slabs in the DFT code, with no zero-point terms. A learned potential proposed the structures, r²SCAN+rVV10 converged them, and any other method is a single point on those. This sort of step missed our check against measurements. Against a barrier that we estimated from the measured lifetime of SiH₃ on Si(001) and an assumed prefactor, with zero-point terms added and the lowest of our mechanisms, r²SCAN+rVV10 was 0.34 eV too low (36% of its size). On the same structures the error was 0.34 eV (37%) in HSE06-D3(BJ), 0.53 eV (56%) in rev-vdW-DF2, 0.40 eV (43%) in RPBE. RPBE has no dispersion term, so can put a state that dispersion binds, as it does a large adsorbed molecule, far too high. The methods' agreement is therefore also counted without it."}, {"for": ["diamond, at the two atoms of one dimer (C–SiH₃ and bare C)"], "about": "Plane-wave PAW DFT on slabs in the DFT code, with no zero-point terms. A learned potential proposed the structures, r²SCAN+rVV10 converged them, and any other method is a single point on those. This sort of step missed our check against measurements. Against a barrier that we estimated from the measured lifetime of SiH₃ on Si(001) and an assumed prefactor, with zero-point terms added and the lowest of our mechanisms, r²SCAN+rVV10 was 0.34 eV too low (36% of its size). On the same structures the error was 0.34 eV (37%) in HSE06-D3(BJ), 0.53 eV (56%) in rev-vdW-DF2, 0.40 eV (43%) in RPBE. RPBE has no dispersion term, so can put a state that dispersion binds, as it does a large adsorbed molecule, far too high. The methods' agreement is therefore also counted without it. A value “on a cluster” is a hybrid's on the slab, corrected to the named method on a cluster that is cut from it, and so isn't independent of that hybrid's."}], "members": [{"member": "3C-SiC, at the two atoms of one dimer (Si–SiH₃ and bare Si)", "r²SCAN+rVV10": 0.05, "HSE06-D3(BJ)": -0.03, "rev-vdW-DF2": 0.09, "RPBE": 0.09, "ωB97M-V": 0.03}, {"member": "diamond, at the two atoms of one dimer (C–SiH₃ and bare C)", "r²SCAN+rVV10": -0.63, "HSE06-D3(BJ)": -0.72, "rev-vdW-DF2": -0.7, "RPBE": -0.64, "ωB97M-V": -0.65}], "agreement": {"margin": 0.03, "all methods but RPBE": {"on_each_member's_sign": {"agree": 1, "disagree": 0, "too_close_to_tell": 1}, "on_each_pair's_order": {"agree": 1, "disagree": 0}}, "all methods": {"on_each_member's_sign": {"agree": 1, "disagree": 0, "too_close_to_tell": 1}, "on_each_pair's_order": {"agree": 1, "disagree": 0}}, "HSE06-D3(BJ) against r²SCAN+rVV10": {"on_each_member's_sign": {"agree": 1, "disagree": 0, "too_close_to_tell": 1}, "on_each_pair's_order": {"agree": 1, "disagree": 0}, "mean_difference": -0.085, "mean_absolute_difference_as_percent_of_the_mean_size": 25.0, "mean_absolute_difference_in_changes_between_members_as_percent_of_their_mean_size": 1.5}, "rev-vdW-DF2 against r²SCAN+rVV10": {"on_each_member's_sign": {"agree": 2, "disagree": 0}, "on_each_pair's_order": {"agree": 1, "disagree": 0}, "mean_difference": -0.015, "mean_absolute_difference_as_percent_of_the_mean_size": 16.2, "mean_absolute_difference_in_changes_between_members_as_percent_of_their_mean_size": 16.2}, "ωB97M-V against r²SCAN+rVV10": {"on_each_member's_sign": {"agree": 1, "disagree": 0, "too_close_to_tell": 1}, "on_each_pair's_order": {"agree": 1, "disagree": 0}, "mean_difference": -0.02, "mean_absolute_difference_as_percent_of_the_mean_size": 5.9, "mean_absolute_difference_in_changes_between_members_as_percent_of_their_mean_size": 0.0}, "RPBE against r²SCAN+rVV10": {"on_each_member's_sign": {"agree": 2, "disagree": 0}, "on_each_pair's_order": {"agree": 1, "disagree": 0}, "mean_difference": 0.015, "mean_absolute_difference_as_percent_of_the_mean_size": 7.4, "mean_absolute_difference_in_changes_between_members_as_percent_of_their_mean_size": 7.4}}}]}